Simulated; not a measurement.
{"formula": "Sr5Ti4MoO15", "space_group": "Cmmm", "property": "relaxed structure and formation energy", "method": {"name": "r²SCAN+U (U = 1.4 eV on Ti and 2.7 eV on Mo)", "program": "dft", "known_error": "On oxides and halides with a U in our tests, it missed measured formation enthalpies by 0.03 eV per atom and volumes by 1% on average. Its competing phases and elements may have used any of our builds. Put on one zero, their energies agreed within 0.13 meV per atom in nine of ten, but about one magnetic run in fifty ended in another state."}, "notes": ["A learned potential took the relaxation's first steps, and DFT finished it. No distortion of lower symmetry was looked for, except any that an order of spins or orbitals brings, so the crystal may be unstable against one.", "The hull is built from a list of measured and predicted phases of these elements, in the same method. Most of those were relaxed by a learned potential and then loosely by DFT, which in a few left the potential's cell as it was.", "The energies of the metals with a U, and of O₂, F₂ and Cl₂, each have a shift that is fitted to measured formation enthalpies.", "The states at the Fermi level are averaged over about 0.1 eV.", "A label such as Sr1 counts that element's sites, in the structure's order.", "The formation energy is relative to fcc Sr (ferromagnetic in r²SCAN, unlike the real metal; the moments lower that metal by about 8 meV per Sr atom), Ti's fitted energy, Mo's fitted energy and O₂'s fitted energy.", "Our list of phases has no other structure of this formula, so none was compared.", "r²SCAN+U can choose the wrong magnetic order, or give one to a crystal that really has none."], "caution": "Some of these results are doubtful; see the notes after them.", "structure": {"cell": {"a": 5.567, "b": 27.889, "c": 3.911}, "sites": [["Sr", "2a", 0, 0, 0], ["Sr", "4i", 0, 0.2004, 0], ["Sr", "4i", 0, 0.3966, 0], ["Ti", "4j", 0, 0.1009, 0.5], ["Ti", "4j", 0, 0.2994, 0.5], ["Mo", "2c", 0.5, 0, 0.5], ["O", "2b", 0.5, 0, 0], ["O", "4f", 0.25, 0.25, 0.5], ["O", "4i", 0, 0.1016, 0], ["O", "4i", 0, 0.2996, 0], ["O", "8q", 0.2453, 0.0516, 0.5], ["O", "8q", 0.2489, 0.3491, 0.5]], "relaxed_in": "r²SCAN+U (U = 1.4 eV on Ti and 2.7 eV on Mo)", "before_relaxation": {"source": "a guess, made by putting other elements into another crystal's structure, and relaxing or resizing it with learned potentials", "space_group": "Cmmm", "cell": {"a": 5.546, "b": 27.736, "c": 3.915}, "sites": [["Sr", "2a", 0, 0, 0], ["Sr", "4i", 0, 0.2002, 0], ["Sr", "4i", 0, 0.397, 0], ["Ti", "4j", 0, 0.1005, 0.5], ["Ti", "4j", 0, 0.2997, 0.5], ["Mo", "2c", 0.5, 0, 0.5], ["O", "2b", 0.5, 0, 0], ["O", "4f", 0.25, 0.25, 0.5], ["O", "4i", 0, 0.1003, 0], ["O", "4i", 0, 0.2997, 0], ["O", "8q", 0.2482, 0.0502, 0.5], ["O", "8q", 0.2483, 0.3498, 0.5]]}}, "values": {"formation_energy_eV_per_atom": -3.29, "energy_above_hull_meV_per_atom": 5, "band_gap_eV": 0.0, "states_at_fermi_level_per_eV_per_atom": 0.03, "unenhanced_sommerfeld_coefficient_mJ_per_K2_per_mol_of_atoms": 0.06, "density_g_per_cm3": 5.28, "volume_Å3_per_atom": 12.14, "magnetic_order": "antiferromagnetic", "kind_of_order_is_decided_in_this_method": true, "net_moment_μB_per_formula_unit": 0.0, "dimensions_of_bonding": 3, "is_polar": false, "nearest_neighbours_Å": {"Ti–O": 1.94, "Mo–O": 1.96, "Sr–O": 2.71}, "neighbours": {"Sr1, Sr2 and Sr3": "12 O at 2.71 to 2.88 Å [SrO₁₂ cuboctahedron]", "Ti1 and Ti2": "6 O at 1.94 to 1.98 Å [TiO₆ octahedron]", "Mo": "6 O (2 at 1.96 and 4 at 2.02 Å) [MoO₆ octahedron]", "O1": "2 Mo at 1.96 Å (180° apart) and 4 Sr (2 at 2.78 and 2 at 2.88 Å)", "O2, O3, O4 and O6": "2 Ti at 1.96 to 1.98 Å (179 to 180° apart) and 4 Sr at 2.71 to 2.83 Å", "O5": "1 Ti at 1.94 Å, 1 Mo at 2.02 Å (Ti–O–Mo 180°) and 4 Sr (2 at 2.79 and 2 at 2.81 Å)"}, "shortest_distances_of_other_pairs_Å": {"Sr–Ti": 3.34, "Sr–Mo": 3.4, "Sr–Sr": 3.88, "Ti–Ti": 3.91, "Mo–Mo": 3.91, "Ti–Mo": 3.96}, "lowest_mixture_of_other_formulas": [{"formula": "SrTiO3", "space_group": "I4/mcm", "share_of_atoms": 0.8, "formation_energy_eV_per_atom": -3.459, "structure_is_from": "the Materials Project"}, {"formula": "SrMoO3", "space_group": "P-1", "share_of_atoms": 0.2, "formation_energy_eV_per_atom": -2.637, "structure_is_from": "the Materials Project"}], "energy_above_that_mixture_meV_per_atom": 5}, "notes_on_the_results": {"notes": ["Through its 12 O, Sr1 shares faces with 6 Sr, 4 Ti and 4 Mo, and corners with 12 Sr. Through its 12 O, Sr2 shares faces with 6 Sr and 8 Ti, and corners with 12 Sr. Through its 12 O, Sr3 shares faces with 6 Sr, 6 Ti and 2 Mo, and corners with 12 Sr. Through its 6 O, Ti1 shares faces with 8 Sr, and corners with 4 Ti (Ti–O–Ti 179 to 180°) and 2 Mo. Through its 6 O, Ti2 shares faces with 8 Sr, and corners with 6 Ti (Ti–O–Ti 180°). Through its 6 O, Mo shares faces with 8 Sr, and corners with 4 Ti and 2 Mo (Mo–O–Mo 180°).", "The relaxed crystal is itself among the listed phases, one built by analogy with a form of Ba₅Ti₄MoO₁₅.", "Occupations of the d shells' natural orbitals, out of 1 for each spin, with U = 2.7 eV on Mo and 1.4 eV on Ti: Ti1, 0.29, 0.28, 0.19 × 2, 0.17 in both spins; Ti2, 0.29 × 2, 0.18 × 3 in both spins; Mo, majority 0.95, 0.68 × 2, 0.35 × 2 and minority 0.32 × 2, 0.20 × 3.", "The electrons with a U may settle in several states, and this is the lowest that a search found in this cell.", "Its Fermi level lies about 1.0 eV above a gap of about 0.8 eV, with 4 electrons between them for every 50 atoms.", "The crystal comes out as a metal with its U, which suits insulators: a U favours moments, and an order of charges or orbitals that would open a gap can be missed."]}, "run_times": {"relaxation_and_ground_state": ["The learned potential PET-MAD, first guess at the structure, which DFT may not use (25 atoms): 12 s on 4 vCPUs (AMD EPYC).", "r²SCAN+U single point, 7 runs (25 atoms): from 18 s (84 k-points, light settings) to 68 s (30 k-points, spin-polarised) on 4 vCPUs (AMD EPYC), summing to 3.9 min.", "r²SCAN+U single point, 13 runs (spin-polarised): from 12 s (25 atoms, 84 k-points, light settings) to 2.2 min (50 atoms, 162 k-points) on 16 vCPUs (AMD EPYC), summing to 6.7 min.", "r²SCAN+U search for the lowest filling of the orbitals, 2 runs (spin-polarised, light settings): 48 s (50 atoms, 6 k-points) and 6.8 min (25 atoms, 12 k-points) on 4 vCPUs (AMD EPYC).", "r²SCAN+U relaxation (25 atoms, 120 k-points, spin-polarised, 8 steps): 2.9 min on 16 vCPUs (AMD EPYC).", "r²SCAN+U single point, 3 runs (50 atoms, spin-polarised, light settings): from 67 s to 71 s (both of those: 48 k-points) on 16 vCPUs (AMD EPYC), summing to 3.5 min.", "r²SCAN+U relaxation (50 atoms, 72 k-points, spin-polarised, 5 steps): 2.0 min on 16 vCPUs (AMD EPYC).", "r²SCAN+U single point with band energies (50 atoms, 162 k-points, bands at 132 k-points, spin-polarised): 5.0 min on 16 vCPUs (AMD EPYC).", "Together these used 6.1 vCPU-hours."]}}